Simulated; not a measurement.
{"conductor": "WSi2 (C11b)", "space_group": "I4/mmm (139)", "shape": "a free-standing (001) film with both faces ending in Si that, as cut, lies 1.29 Å above the next layer, of W", "atoms_in_the_bare_cut's_repeat": "W5Si10", "nominal_thickness_nm_at_r²SCAN's_lattice": 1.95, "series": ["The (001) films of WSi2 (C11b) with both faces ending in Si that, as cut, lies 1.29 Å above the next layer, of W", "Conductors' bare films of about 1.8 nm in thickness"], "about": "The ballistic conductance counts the channels that are open along the current, with the atoms at rest. It's the most that this perfect periodic structure could pass, with ideal contacts, and isn't a resistivity: a real line conducts far less once it's longer than a mean free path, and roughness can scatter its surface's states most.", "method": "Plane-wave PAW DFT in VASP, in r²SCAN, PBEsol, RPBE and PBEsol+SOC, at 450 eV, with the datasets Si and W_sv, about 15 Å of vacuum and no dipole correction. The structure is r²SCAN's, and in PBEsol and RPBE it's scaled evenly to that method's own bulk volume, without being relaxed again. PBEsol+SOC adds spin–orbit coupling to PBEsol's converged potential, without further self-consistency. The self-consistent run, which gives the work function, has a Gaussian smearing of 0.06 eV, and k-points that span 60 Å or more. In its fixed potential we took the bands and their slopes at 619 k-points in r²SCAN, on a mesh that is 3 times as fine near the Fermi level. Our own script then continued each level linearly across its cell of that mesh, found the chemical potential at 300 K, and averaged the number of open channels over the electrons' energies. The bulk's values are calculated likewise, along the same direction. The nominal thickness is that of a layer that holds the conductor's atoms at the bulk's mean volume for an atom. The excess energy is at 0 K, over as much of the bulk crystal as its atoms make. 1 fΩ m² is 10⁻¹⁵ Ω m², and one quantum is 77.5 µS.", "structure_found_by": "It's a flat cut through the crystal. It keeps r²SCAN's bulk lattice along its plane, in the shortest repeat. PBEsol relaxed all its atoms, both as cut and from a shaken start with no symmetry. The shaken one ended no lower, to within 6 meV, so r²SCAN then relaxed the other. Longer repeats and other packings weren't searched, so it needn't be the lowest form, and a real film might reconstruct or break up. r²SCAN's relaxation has 0.1 eV of smearing, and k-points that span 40 Å or more. With those it also tried a start with parallel moments and one with mixed signs. No moment of 0.1 μB stayed that lowers the cell by 3 meV, so the final runs start with no spin.", "tests": "Our sums gave free electrons' exact conductance within 1% in one, two and three dimensions, but they can miscount at a node or a small gap, usually upwards, unless the mesh there is very fine. Several metals' bulk conductances are within about 1% of those that a second code, our DFT code, gave by another method, and CoSi's and CuAl2's within 3%. A finer mesh moved most tested bulks' by at most about 1%. In seven films, of Cu, Ru, Mo, NiAl, MoP, CoSi and NbAs, a cutoff of 600 eV, 5 Å more vacuum, denser k-points or a finer mesh for the bands moved r²SCAN's conductance by at most 1.1%, its excess energy by 0.4% and its work function by 0.03 eV (0.7%). ", "lab_check": "The conductance hasn't been checked against measurements. The work functions missed our check, on 24 clean faces of ten elements, in films of 1.5 nm or more, against Derry, Kern and Worth's recommended values (as arXiv:1902.07811 quotes them). On average r²SCAN's were 0.28 eV (5.9%) off, PBEsol's 0.20 eV (4.2%) and RPBE's 0.41 eV (8.7%), mostly too low, where our mark was 5%. Their changes between faces were 38 to 43% off, against a mark of 35%, though about 89% had the right sign.", "results": {"r²SCAN": {"ballistic_conductance_along": {"[010]": {"in_quanta_of_2e2_over_h_per_nm_of_width": 5.73, "per_area_of_the_cross_section_per_fOhm_m2": 0.227, "the_bulk's_per_fOhm_m2": 0.129, "over_the_bulk's": 1.77, "quanta_with_the_chemical_potential_shifted_by_eV": {"-0.2": 9.25, "-0.1": 6.54, "+0.1": 6.17, "+0.2": 7.27}, "conductivity_over_the_bulk's_if_all_states_had_one_lifetime": 1.37}, "[110]": {"in_quanta_of_2e2_over_h_per_nm_of_width": 5.56, "per_area_of_the_cross_section_per_fOhm_m2": 0.221, "the_bulk's_per_fOhm_m2": 0.131, "over_the_bulk's": 1.68, "quanta_with_the_chemical_potential_shifted_by_eV": {"-0.2": 8.78, "-0.1": 6.22, "+0.1": 6.23, "+0.2": 7.75}, "conductivity_over_the_bulk's_if_all_states_had_one_lifetime": 1.37}}, "density_of_states_at_the_chemical_potential_per_eV_and_atom_of_the_conductor": 0.136, "the_bulk's_density_of_states": 0.0638, "work_function_eV": 4.6, "excess_energy_eV_per_atom": 0.23, "excess_energy_per_nominal_surface_J_m2": 2.68}, "PBEsol": {"lengths_scaled_by": 0.9988, "ballistic_conductance_along": {"[010]": {"in_quanta_of_2e2_over_h_per_nm_of_width": 6.57, "per_area_of_the_cross_section_per_fOhm_m2": 0.261, "the_bulk's_per_fOhm_m2": 0.136, "over_the_bulk's": 1.92, "quanta_with_the_chemical_potential_shifted_by_eV": {"-0.2": 9.7, "-0.1": 7.81, "+0.1": 7.54, "+0.2": 9.98}, "conductivity_over_the_bulk's_if_all_states_had_one_lifetime": 1.39}, "[110]": {"in_quanta_of_2e2_over_h_per_nm_of_width": 6.55, "per_area_of_the_cross_section_per_fOhm_m2": 0.26, "the_bulk's_per_fOhm_m2": 0.138, "over_the_bulk's": 1.89, "quanta_with_the_chemical_potential_shifted_by_eV": {"-0.2": 9.16, "-0.1": 7.49, "+0.1": 7.84, "+0.2": 10.2}, "conductivity_over_the_bulk's_if_all_states_had_one_lifetime": 1.39}}, "density_of_states_at_the_chemical_potential_per_eV_and_atom_of_the_conductor": 0.204, "the_bulk's_density_of_states": 0.073, "work_function_eV": 4.53, "excess_energy_eV_per_atom": 0.242, "excess_energy_per_nominal_surface_J_m2": 2.82}, "RPBE": {"lengths_scaled_by": 1.0097, "ballistic_conductance_along": {"[010]": {"in_quanta_of_2e2_over_h_per_nm_of_width": 6.35, "per_area_of_the_cross_section_per_fOhm_m2": 0.25, "the_bulk's_per_fOhm_m2": 0.131, "over_the_bulk's": 1.91, "quanta_with_the_chemical_potential_shifted_by_eV": {"-0.2": 9.34, "-0.1": 7.52, "+0.1": 7.35, "+0.2": 9.84}, "conductivity_over_the_bulk's_if_all_states_had_one_lifetime": 1.35}, "[110]": {"in_quanta_of_2e2_over_h_per_nm_of_width": 6.21, "per_area_of_the_cross_section_per_fOhm_m2": 0.244, "the_bulk's_per_fOhm_m2": 0.133, "over_the_bulk's": 1.84, "quanta_with_the_chemical_potential_shifted_by_eV": {"-0.2": 8.65, "-0.1": 7.09, "+0.1": 7.59, "+0.2": 10.1}, "conductivity_over_the_bulk's_if_all_states_had_one_lifetime": 1.35}}, "density_of_states_at_the_chemical_potential_per_eV_and_atom_of_the_conductor": 0.214, "the_bulk's_density_of_states": 0.0739, "work_function_eV": 4.44, "excess_energy_eV_per_atom": 0.207, "excess_energy_per_nominal_surface_J_m2": 2.36}, "PBEsol+SOC": {"lengths_scaled_by": 0.9988, "ballistic_conductance_along": {"[010]": {"in_quanta_of_2e2_over_h_per_nm_of_width": 6.03, "per_area_of_the_cross_section_per_fOhm_m2": 0.24, "the_bulk's_per_fOhm_m2": 0.131, "over_the_bulk's": 1.83, "quanta_with_the_chemical_potential_shifted_by_eV": {"-0.2": 8.94, "-0.1": 6.46, "+0.1": 7.06, "+0.2": 8.82}, "conductivity_over_the_bulk's_if_all_states_had_one_lifetime": 1.25}, "[110]": {"in_quanta_of_2e2_over_h_per_nm_of_width": 5.94, "per_area_of_the_cross_section_per_fOhm_m2": 0.236, "the_bulk's_per_fOhm_m2": 0.132, "over_the_bulk's": 1.79, "quanta_with_the_chemical_potential_shifted_by_eV": {"-0.2": 8.3, "-0.1": 6.17, "+0.1": 7.23, "+0.2": 9.05}, "conductivity_over_the_bulk's_if_all_states_had_one_lifetime": 1.25}}, "density_of_states_at_the_chemical_potential_per_eV_and_atom_of_the_conductor": 0.252, "the_bulk's_density_of_states": 0.073}}, "agreement_on_the_conductance_per_area": {"[010]": {"range_across_methods_as_percent_of_their_mean": 14, "it_is": "above the bulk's in every method"}, "[110]": {"range_across_methods_as_percent_of_their_mean": 17, "it_is": "above the bulk's in every method"}}, "inside_the_film": {"about": "In r²SCAN. The shares of the conductance along [010] weigh each state by its projections on the atoms' spheres, which favour d orbitals.", "layers": 15, "spacings_of_the_top_layers_in_the_bulk_and_here_A": [[1.288, 1.25], [1.288, 1.265], [1.324, 1.293]], "percent_of_the_conductance_by_layer_from_the_top": [["Si", 7.5], ["W", 23.2], ["Si", 0.7], ["Si", 1.4], ["W", 10.7], ["Si", 0.9], ["Si", 0.6], ["W", 9.7], ["Si", 0.6], ["Si", 0.9], ["W", 10.7], ["Si", 1.4], ["Si", 0.7], ["W", 23.2], ["Si", 7.5]]}, "structure_in_r²SCAN": {"repeat_A": [[3.2138, 0.0, 0.0], [0.0, 3.2138, 0.0]], "currents'_directions": {"[010]": [1.0, 0.0, 0.0], "[110]": [0.707, -0.707, 0.0]}, "atoms_A": [["Si", 0.0, 0.0, 7.576], ["W", 1.607, 1.607, 8.826], ["Si", 0.0, 0.0, 10.091], ["Si", 1.607, 1.607, 11.385], ["W", 0.0, 0.0, 12.695], ["Si", 1.607, 1.607, 13.977], ["Si", 0.0, 0.0, 15.31], ["W", 1.607, 1.607, 16.6], ["Si", 0.0, 0.0, 17.89], ["Si", 1.607, 1.607, 19.223], ["W", 0.0, 0.0, 20.505], ["Si", 1.607, 1.607, 21.815], ["Si", 0.0, 0.0, 23.109], ["W", 1.607, 1.607, 24.374], ["Si", 0.0, 0.0, 25.624]]}, "run_times": ["r²SCAN relaxation of a bulk crystal, in VASP, 2 runs (3 atoms): 59 to 133 s each on 16 vCPUs (AMD EPYC, Intel Xeon).", "r²SCAN bands of a bulk crystal, in VASP (3 atoms): 1,541 s on 32 vCPUs (Intel Xeon).", "PBEsol relaxation of a bulk crystal, in VASP, 2 runs (3 atoms): 16 to 63 s each on 16 vCPUs (AMD EPYC, Intel Xeon).", "PBEsol bands of a bulk crystal, in VASP (3 atoms): 377 s on 32 vCPUs (Intel Xeon).", "RPBE relaxation of a bulk crystal, in VASP, 2 runs (3 atoms): 25 to 100 s each on 16 vCPUs (AMD EPYC, Intel Xeon).", "RPBE bands of a bulk crystal, in VASP (3 atoms): 729 s on 32 vCPUs (AMD EPYC).", "PBEsol bands with spin–orbit coupling of a bulk crystal, in VASP (3 atoms): 2,118 s on 32 vCPUs (Intel Xeon).", "PBEsol relaxation of a film, in VASP, 2 runs (15 atoms): 185 to 858 s each on 16 vCPUs (AMD EPYC).", "r²SCAN relaxation of a film, in VASP (15 atoms): 902 s on 16 vCPUs (AMD EPYC).", "r²SCAN single point of a film, in VASP, 2 runs (15 atoms): 561 to 897 s each on 16 vCPUs (AMD EPYC, Intel Xeon).", "r²SCAN bands of a film, in VASP (15 atoms): 4,350 s on 16 vCPUs (AMD EPYC).", "r²SCAN single point of a bulk crystal, in VASP (3 atoms): 117 s on 16 vCPUs (AMD EPYC).", "PBEsol bands of a film, in VASP (15 atoms): 1,294 s on 16 vCPUs (AMD EPYC).", "PBEsol single point of a bulk crystal, in VASP (3 atoms): 54 s on 16 vCPUs (AMD EPYC).", "RPBE bands of a film, in VASP (15 atoms): 1,416 s on 16 vCPUs (Intel Xeon).", "RPBE single point of a bulk crystal, in VASP (3 atoms): 61 s on 16 vCPUs (Intel Xeon).", "PBEsol bands with spin–orbit coupling of a film, in VASP (15 atoms): 7,163 s on 16 vCPUs (Intel Xeon)."]}